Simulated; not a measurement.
{"material": "CrB on H-terminated diamond(110)", "family": "contacts to diamond", "design": {"semiconductor": "diamond", "face": "(110)", "contact": "CrB", "termination": "H"}, "name": "CrB on H-terminated diamond(110)", "semiconductor": "diamond", "semiconductor_face": "(110)", "contact": "CrB", "contact_structure": "relaxed from COD 9008948", "contact_space_group": "Cmcm", "spin": "none, so any magnetic order is left out", "terminating_element": "H", "segregated_element": null, "method": "Periodic cells of alternating semiconductor and contact, each with two interfaces and its own orientation of the contact, which takes the strain. The learned potential PET-MAD chose each cell's endings and arrangement. Our DFT code then relaxed all but the semiconductor's middle in r²SCAN (PAW, 480 eV). A barrier joins r²SCAN's Fermi level to the bulk's HSE06 band edges through the electrostatic potential in that middle, with spin–orbit coupling in the valence edge. It and the interface energy are means of the cell's two interfaces. The interface energy is against the bulk semiconductor and the strained contact, whose strain energy is the learned potential's, at the chemical potentials given, which are in the middle of any range that is left free, and against the pure element for any added atoms. That with no reservoir has each cell at the potentials that favour it least, of those that the two crystals allow. A relaxation has settled once its forces are under 0.12 eV/Å and the next step promises under 0.03 eV, or once they are under 0.35 eV/Å and two steps have gained under 0.03 eV.", "check_against_measurements": {"summary": "This method failed its comparison with measurements on such contacts. Against published hole barriers of 38 contacts on bare or terminated diamond, it was 0.62 eV off (root mean square), and 0.31 eV too high on average. The difference between two contacts or terminations was 0.66 eV off, which ties with the 0.67 eV of predicting none. Compounds and interface energies are unchecked. That comparison came before terminated faces were made to keep their order, and a rerun of most of those cases was no better. The calculated gap is 5.30 eV, against a measured 5.47 (as quoted by Baumann and Nemanich, Journal of Applied Physics 83, 2072, 1998). So these values are this method's, and aren't known to be a real contact's.", "properties": {}}, "notes": ["with one cell, the barrier is that of the arrangement found, and another search could give a different one", "every interface is clean and at 0 K; the search lets the outer 3 to 4 Å of each crystal mix, which for a reactive metal can take up most or all of the contact, as that may be only 11 Å thick", "the search is short and can miss the lowest arrangement, and the barriers have no image lowering or band bending", "the k-mesh is shifted to leave out the zone's centre, so states at a band's very edge aren't sampled; a negative barrier means that the Fermi level lies in the band, and its size is rough", "VASP supplied the band edges' small steps from the k-mesh to the true extrema, and the spin–orbit shift", "each face has one terminating atom for each of its outer atoms, and the search favoured arrangements that keep that layer on it under the contact"], "caution": "Some of these results are doubtful; see the notes after them.", "electron_barrier_eV": 4.98, "hole_barrier_eV": 0.32, "hse06_band_gap_eV": 5.3, "interface_energy_J_per_m2": 2.75, "interface_energy_with_no_reservoir_J_per_m2": 3.48, "values_are": "means over the cells", "cells_without_a_result": 0, "barrier_standard_error_eV": 0.14, "barrier_standard_error_is": "from the 0.14 eV by which such a contact's cells usually scatter", "chemical_potentials_against_the_elements_eV": {"C": 0.0, "Cr": -0.54, "B": -0.54}, "cells": [{"contact_face": "(110)", "contact_strains_percent": [0.2, -1.1], "area_angstrom2": 35.9, "formula": "C96H16B30Cr24", "electron_barrier_eV": 4.98, "hole_barrier_eV": 0.32, "interface_energy_J_per_m2": 2.75, "k_mesh": [6, 4, 1], "largest_force_eV_per_angstrom": 0.255, "relaxation_settled": true, "thickest_mixed_layer_angstrom": 0.0, "contact_atoms": 54, "contact_atoms_over_3.6_angstrom_from_the_semiconductors": 54, "structure_from_the_learned_potential": {"lattice_angstrom": [[5.035, 0.0, 0.0], [0.0, 7.121, 0.0], [-0.526, 3.02, 32.303]], "species": ["B", "B", "B", "B", "B", "B", "Cr", "Cr", "Cr", "Cr", "Cr", "Cr", "B", "B", "B", "B", "B", "B", "H", "H", "H", "H", "H", "H", "H", "H", "C", "C", "C", "C", "C", "C", "C", "C", "C", "C", "C", "C", "C", "C", "C", "C", "C", "C", "C", "C", "C", "C", "C", "C", "C", "C", "C", "C", "C", "C", "C", "C", "C", "C", "C", "C", "C", "C", "C", "C", "C", "C", "C", "C", "C", "C", "C", "C", "C", "C", "C", "C", "C", "C", "C", "C", "C", "C", "C", "C", "C", "C", "C", "C", "C", "C", "C", "C", "C", "C", "C", "C", "C", "C", "C", "C", "C", "C", "C", "C", "C", "C", "C", "C", "C", "C", "C", "C", "C", "C", "C", "C", "C", "C", "C", "C", "H", "H", "H", "H", "H", "H", "H", "H", "B", "B", "B", "B", "B", "B", "Cr", "Cr", "Cr", "Cr", "Cr", "Cr", "B", "B", "B", "B", "B", "B", "Cr", "Cr", "Cr", "Cr", "Cr", "Cr", "B", "B", "B", "B", "B", "B", "Cr", "Cr", "Cr", "Cr", "Cr", "Cr"], "cartesian_positions_angstrom": [[2.102, 7.021, -13.583], [3.8, 4.639, -13.574], [0.434, 2.274, -13.56], [0.486, 0.536, -13.218], [3.868, 2.919, -13.211], [2.189, 5.28, -13.19], [3.78, 6.423, -12.445], [0.543, 4.104, -12.428], [2.161, 1.74, -12.417], [1.243, 6.442, -11.697], [3.003, 4.008, -11.684], [4.598, 1.691, -11.622], [4.611, 5.293, -10.812], [1.158, 2.769, -10.8], [2.943, 0.444, -10.781], [4.688, 3.602, -10.591], [1.31, 1.027, -10.545], [4.616, 7.022, -10.522], [1.263, 4.759, -7.804], [5.055, 3.244, -7.81], [3.801, 4.77, -7.812], [3.787, 1.205, -7.807], [2.532, 3.252, -7.813], [2.524, 6.812, -7.814], [0.005, 6.797, -7.806], [1.268, 1.201, -7.804], [3.786, 1.801, -6.893], [1.268, 5.362, -6.893], [5.045, 2.651, -6.894], [2.527, 6.216, -6.9], [3.787, 5.36, -6.894], [2.527, 2.657, -6.897], [0.01, 6.209, -6.887], [1.268, 1.802, -6.892], [3.784, 0.884, -5.665], [2.524, 3.568, -5.667], [3.785, 4.451, -5.659], [5.042, 3.565, -5.669], [1.262, 0.885, -5.665], [2.523, 0.0, -5.665], [1.264, 4.451, -5.661], [5.041, -0.003, -5.66], [3.779, 1.776, -4.405], [1.263, 1.776, -4.405], [2.521, 2.671, -4.407], [2.521, 6.23, -4.403], [3.781, 5.343, -4.4], [1.261, 5.343, -4.399], [0.003, 6.231, -4.4], [5.038, 2.669, -4.407], [0.0, 0.0, -3.147], [3.777, 4.451, -3.147], [0.0, 3.561, -3.147], [3.777, 0.89, -3.147], [2.518, 0.0, -3.147], [1.259, 4.451, -3.147], [2.518, 3.561, -3.147], [1.259, 0.89, -3.147], [1.259, 1.78, -1.888], [0.0, 6.231, -1.888], [1.259, 5.341, -1.888], [0.0, 2.67, -1.888], [3.777, 1.78, -1.888], [2.518, 6.231, -1.888], [3.777, 5.341, -1.888], [2.518, 2.67, -1.888], [2.518, 3.561, -0.629], [1.259, 0.89, -0.629], [2.518, 0.0, -0.629], [1.259, 4.451, -0.629], [0.0, 3.561, -0.629], [3.777, 0.89, -0.629], [0.0, 0.0, -0.629], [3.777, 4.451, -0.629], [3.777, 5.341, 0.629], [2.518, 2.67, 0.629], [3.777, 1.78, 0.629], [2.518, 6.231, 0.629], [1.259, 5.341, 0.629], [0.0, 2.67, 0.629], [1.259, 1.78, 0.629], [0.0, 6.231, 0.629], [0.0, 0.0, 1.888], [3.777, 4.451, 1.888], [0.0, 3.561, 1.888], [3.777, 0.89, 1.888], [2.518, 0.0, 1.888], [1.259, 4.451, 1.888], [2.518, 3.561, 1.888], [1.259, 0.89, 1.888], [1.259, 1.78, 3.147], [0.0, 6.231, 3.147], [1.259, 5.341, 3.147], [0.0, 2.67, 3.147], [3.777, 1.78, 3.147], [2.518, 6.231, 3.147], [3.777, 5.341, 3.147], [2.518, 2.67, 3.147], [2.518, -0.001, 4.407], [0.001, -0.002, 4.404], [5.034, 3.557, 4.402], [3.779, 0.892, 4.405], [1.258, 0.891, 4.403], [2.518, 3.557, 4.402], [1.26, 4.448, 4.404], [3.775, 4.451, 4.405], [5.038, 2.666, 5.665], [3.776, 1.783, 5.668], [2.519, 6.224, 5.669], [1.258, 5.342, 5.666], [5.037, 6.227, 5.664], [2.519, 2.669, 5.663], [1.262, 1.782, 5.666], [3.78, 5.343, 5.666], [5.036, 3.579, 6.893], [1.262, 4.43, 6.894], [2.519, 3.577, 6.899], [3.776, 4.433, 6.897], [5.039, 0.017, 6.894], [1.259, 0.872, 6.895], [3.781, 0.872, 6.899], [2.519, 0.018, 6.898], [0.008, 2.979, 7.804], [2.515, 2.978, 7.813], [1.266, 5.027, 7.808], [3.774, 5.032, 7.811], [5.036, 6.539, 7.807], [1.257, 1.47, 7.808], [3.786, 1.472, 7.811], [2.514, 6.534, 7.808], [0.856, 2.387, 10.584], [4.168, 1.262, 10.61], [0.784, 5.81, 10.658], [2.529, 1.846, 10.848], [4.309, 6.64, 10.869], [0.862, 4.117, 10.877], [0.877, 0.597, 11.687], [2.473, 5.406, 11.744], [4.23, 2.968, 11.76], [3.315, 0.551, 12.484], [4.937, 5.308, 12.496], [1.693, 2.988, 12.511], [3.287, 4.133, 13.251], [1.612, 6.492, 13.276], [-0.045, 1.753, 13.282], [0.009, 7.137, 13.625], [1.679, 4.773, 13.638], [3.375, 2.391, 13.647], [-0.012, 3.57, 14.438], [1.672, 1.191, 14.425], [3.338, 5.941, 14.438], [4.151, 1.162, 15.213], [0.785, 5.913, 15.217], [2.468, 3.542, 15.223], [2.444, 7.083, 16.003], [4.118, 4.708, 16.008], [0.765, 2.335, 16.002], [2.506, 5.347, 16.366], [4.185, 2.974, 16.365], [0.831, 0.6, 16.36], [0.798, 4.148, 17.154], [2.481, 1.768, 17.146], [4.165, 6.516, 17.151], [4.963, 1.74, 17.93], [1.611, 6.49, 17.932], [3.278, 4.119, 17.946]]}, "structure_relaxed_in_r2scan": {"lattice_angstrom": [[5.035, 0.0, 0.0], [0.0, 7.121, 0.0], [-0.547, 3.018, 32.226]], "species": ["B", "B", "B", "B", "B", "B", "Cr", "Cr", "Cr", "Cr", "Cr", "Cr", "B", "B", "B", "B", "B", "B", "H", "H", "H", "H", "H", "H", "H", "H", "C", "C", "C", "C", "C", "C", "C", "C", "C", "C", "C", "C", "C", "C", "C", "C", "C", "C", "C", "C", "C", "C", "C", "C", "C", "C", "C", "C", "C", "C", "C", "C", "C", "C", "C", "C", "C", "C", "C", "C", "C", "C", "C", "C", "C", "C", "C", "C", "C", "C", "C", "C", "C", "C", "C", "C", "C", "C", "C", "C", "C", "C", "C", "C", "C", "C", "C", "C", "C", "C", "C", "C", "C", "C", "C", "C", "C", "C", "C", "C", "C", "C", "C", "C", "C", "C", "C", "C", "C", "C", "C", "C", "C", "C", "C", "C", "H", "H", "H", "H", "H", "H", "H", "H", "B", "B", "B", "B", "B", "B", "Cr", "Cr", "Cr", "Cr", "Cr", "Cr", "B", "B", "B", "B", "B", "B", "Cr", "Cr", "Cr", "Cr", "Cr", "Cr", "B", "B", "B", "B", "B", "B", "Cr", "Cr", "Cr", "Cr", "Cr", "Cr"], "cartesian_positions_angstrom": [[2.1, 7.013, -13.534], [3.795, 4.625, -13.517], [0.437, 2.268, -13.508], [0.498, 0.537, -13.156], [3.864, 2.908, -13.149], [2.191, 5.281, -13.138], [3.803, 6.451, -12.406], [0.537, 4.088, -12.369], [2.169, 1.725, -12.349], [1.241, 6.452, -11.626], [2.994, 4.005, -11.62], [4.616, 1.672, -11.58], [4.594, 5.291, -10.782], [1.17, 2.768, -10.766], [2.966, 0.442, -10.745], [4.735, 3.621, -10.552], [1.354, 1.064, -10.517], [4.562, 6.981, -10.471], [1.256, 4.767, -7.821], [5.03, 3.236, -7.822], [3.778, 4.77, -7.821], [3.774, 1.21, -7.82], [2.517, 3.244, -7.818], [2.515, 6.804, -7.817], [-0.005, 6.809, -7.811], [1.25, 1.201, -7.815], [3.774, 1.799, -6.902], [1.255, 5.358, -6.904], [5.033, 2.65, -6.902], [2.514, 6.21, -6.902], [3.774, 5.358, -6.903], [2.516, 2.65, -6.903], [-0.003, 6.211, -6.898], [1.256, 1.799, -6.901], [3.778, 0.887, -5.671], [2.517, 3.564, -5.674], [3.776, 4.45, -5.671], [5.035, 3.564, -5.671], [1.258, 0.887, -5.672], [2.518, 0.002, -5.672], [1.259, 4.45, -5.67], [5.036, 0.002, -5.669], [3.774, 1.779, -4.409], [1.257, 1.78, -4.409], [2.516, 2.674, -4.409], [2.515, 6.232, -4.408], [3.774, 5.34, -4.408], [1.256, 5.34, -4.408], [-0.002, 6.231, -4.407], [5.033, 2.672, -4.409], [0.0, 0.0, -3.147], [3.777, 4.451, -3.147], [0.0, 3.561, -3.147], [3.777, 0.89, -3.147], [2.518, 0.0, -3.147], [1.259, 4.451, -3.147], [2.518, 3.561, -3.147], [1.259, 0.89, -3.147], [1.259, 1.78, -1.888], [0.0, 6.231, -1.888], [1.259, 5.341, -1.888], [0.0, 2.67, -1.888], [3.777, 1.78, -1.888], [2.518, 6.231, -1.888], [3.777, 5.341, -1.888], [2.518, 2.67, -1.888], [2.518, 3.561, -0.629], [1.259, 0.89, -0.629], [2.518, 0.0, -0.629], [1.259, 4.451, -0.629], [0.0, 3.561, -0.629], [3.777, 0.89, -0.629], [0.0, 0.0, -0.629], [3.777, 4.451, -0.629], [3.777, 5.341, 0.629], [2.518, 2.67, 0.629], [3.777, 1.78, 0.629], [2.518, 6.231, 0.629], [1.259, 5.341, 0.629], [0.0, 2.67, 0.629], [1.259, 1.78, 0.629], [0.0, 6.231, 0.629], [0.0, 0.0, 1.888], [3.777, 4.451, 1.888], [0.0, 3.561, 1.888], [3.777, 0.89, 1.888], [2.518, 0.0, 1.888], [1.259, 4.451, 1.888], [2.518, 3.561, 1.888], [1.259, 0.89, 1.888], [1.259, 1.78, 3.147], [0.0, 6.231, 3.147], [1.259, 5.341, 3.147], [0.0, 2.67, 3.147], [3.777, 1.78, 3.147], [2.518, 6.231, 3.147], [3.777, 5.341, 3.147], [2.518, 2.67, 3.147], [2.517, -0.005, 4.412], [0.0, -0.004, 4.41], [5.036, 3.558, 4.41], [3.777, 0.888, 4.407], [1.259, 0.889, 4.408], [2.519, 3.559, 4.41], [1.26, 4.452, 4.409], [3.777, 4.452, 4.407], [5.037, 2.665, 5.672], [3.775, 1.781, 5.671], [2.519, 6.226, 5.675], [1.258, 5.342, 5.673], [5.036, 6.228, 5.674], [2.518, 2.667, 5.674], [1.262, 1.78, 5.671], [3.78, 5.34, 5.672], [5.037, 3.581, 6.902], [1.26, 4.437, 6.909], [2.517, 3.58, 6.902], [3.776, 4.434, 6.907], [5.037, 0.021, 6.9], [1.26, 0.872, 6.903], [3.777, 0.871, 6.904], [2.518, 0.018, 6.905], [0.005, 2.991, 7.82], [2.514, 2.978, 7.812], [1.252, 5.028, 7.826], [3.778, 5.026, 7.824], [5.037, 6.547, 7.814], [1.263, 1.468, 7.816], [3.775, 1.469, 7.818], [2.521, 6.554, 7.826], [0.923, 2.431, 10.539], [4.132, 1.229, 10.586], [0.751, 5.792, 10.621], [2.519, 1.85, 10.815], [4.317, 6.646, 10.834], [0.892, 4.122, 10.851], [0.87, 0.62, 11.649], [2.491, 5.408, 11.69], [4.245, 2.962, 11.695], [3.317, 0.568, 12.418], [4.949, 5.326, 12.438], [1.683, 2.963, 12.476], [3.295, 4.132, 13.208], [1.622, 6.506, 13.219], [-0.048, 1.755, 13.226], [0.013, 7.145, 13.578], [1.69, 4.788, 13.587], [3.386, 2.4, 13.604], [-0.009, 3.572, 14.409], [1.67, 1.195, 14.394], [3.338, 5.947, 14.41], [4.141, 1.158, 15.148], [0.779, 5.916, 15.153], [2.465, 3.54, 15.164], [2.438, 7.083, 15.969], [4.113, 4.708, 15.969], [0.757, 2.332, 15.965], [2.502, 5.349, 16.328], [4.183, 2.979, 16.331], [0.827, 0.603, 16.328], [0.798, 4.153, 17.148], [2.474, 1.771, 17.133], [4.161, 6.516, 17.144], [4.948, 1.739, 17.888], [1.601, 6.485, 17.886], [3.27, 4.116, 17.902]]}}], "notes_on_the_results": {"notes": ["at hole barriers under 0.59 eV the Fermi level is inside r²SCAN's own valence band, whose holes may hold the barrier up", "the search could add or remove atoms at the chemical potentials given, as if from a reservoir, and the interface energy includes what that gained; had the two crystals been their only source, with pure elements left over, the same cells would give 3.48 J/m², or less if those elements reacted in turn"]}, "run_times": ["structure search with the learned potential PET-MAD, 3 runs (127 to 204 atoms): 854 to 1,523 s each on 16 vCPUs (AMD EPYC).", "r²SCAN relaxation in our DFT code (166 atoms): 149 s on 16 vCPUs (AMD EPYC).", "r²SCAN single point in our DFT code (166 atoms): 792 s on 16 vCPUs (Intel Xeon)."]}